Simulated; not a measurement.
{"formula": "EuZn2P2", "space_group": "P-3m1", "property": "sound speeds, the Debye temperature, and rough estimates of the thermal conductivity", "method": {"name": "Christoffel's equation for sound, starting from the crystal as relaxed in rVV10", "program": "VASP 6.6.1", "run_in": "rVV10", "by_quantity": ["Debye temperature, longitudinal speed of sound, transverse speed of sound: rVV10, from the elastic constants"], "in_general": "The elastic constants, from strained cells in the ground state's own method, give the speeds and the Debye temperature. Cahill's model gives the conductivity of a glass, and Slack's formula a rough one for the crystal, with no scattering calculated and the anharmonicity guessed from Poisson's ratio. In our test on 51 measured crystals, with r²SCAN's elastic constants, Slack's was typically off by a factor of 2.6, either way. The ground state's own program gives the stresses. Our own scripts fit the elastic constants to them, and apply the published formulas."}, "values": {"longitudinal_sound_speed_of_a_polycrystal_in_km/s": 4.56, "shear_sound_speed_of_a_polycrystal_in_km/s": 2.61, "Debye_mean_of_the_sound_speeds_in_km/s": 2.89, "highest_sound_speed_in_any_direction_in_km/s": 4.82, "lowest_sound_speed_in_any_direction_in_km/s": 2.34, "acoustic_impedance_of_a_polycrystal_in_MRayl": 25.9, "Debye_temperature_from_the_elastic_constants_in_K": 316, "least_lattice_thermal_conductivity_at_300_K_by_Cahill's_model_in_W/(m_K)": 0.68, "lattice_thermal_conductivity_at_300_K_by_Slack's_formula_in_W/(m_K)": null}, "structure": {"cell": {"a": 4.113, "c": 6.87}, "sites": [["Eu", "1a", 0, 0, 0], ["Zn", "2d", "1/3", "2/3", 0.3633], ["P", "2d", "1/3", "2/3", 0.7342]], "relaxed_in": "rVV10", "starting_structure": "a calculated one from the Materials Project"}, "notes_on_the_results": {"notes": ["Sound, from the elastic constants by VASP's rVV10: in a polycrystal 4.56 km/s lengthwise and 2.61 in shear, from a bulk modulus of 66.5 GPa, a shear modulus of 38.8 GPa and a density of 5.69 g/cm³. Its acoustic impedance is 25.9 MRayl.", "The three waves' speeds in km/s are 4.71, 2.98 and 2.34 along a; 4.40, 2.49 and 2.49 along c. Over all directions they range from 2.34 to 4.82.", "Debye temperature: 316 K, from a mean speed of 2.89 km/s, which is over the single crystal's directions and weights the slowest waves most.", "Cahill's model gives 0.68 W/(m K) at 300 K for the conductivity that its lattice would have as a glass, which is roughly the least that it could have.", "In rVV10 it is a metal, whose electrons carry and scatter heat, so Slack's estimate is left out."]}, "run_times": {"this_calculation": ["The learned potential PET-OMat, finite-difference Hessian to precondition DFT's relaxation, 5 runs (5 atoms): 13 to 14 s each on 4 vCPUs (AMD EPYC), summing to 68 s.", "VASP, rVV10 relaxation in a fixed cell for the elastic constants, 5 runs (5 atoms, 2,890 k-points, spin-polarised): from 10 min (2 steps) to 66 min (3 steps) on 16 vCPUs (AMD EPYC), summing to 3.8 h.", "Together these used 61 vCPU-hours."]}}